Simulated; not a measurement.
{"film": "amorphous SiOₓ with x = 1.5", "gas": "NH₃", "bond": "Si–Si", "reaction": "Si–Si + NH₃ → Si–NH₂ + H–Si", "method": "Plane-wave PAW DFT in VASP 6.6.1, at Γ, in fixed periodic cells with one molecule and no spin. The learned potential PET-MAD, with D3(BJ), proposed paths from each bond's roomiest sides, chose the bonds that DFT repeats, and chose the optimiser's steps. r²SCAN+rVV10 converged every minimum and saddle on its own forces at 400 eV, and relaxed down both sides of each saddle. Vibrations, and the energies that an outcome or a doubt quotes, are also at those settings. The other energies are single points at those structures, at 600 eV and with harder PAW datasets for most non-metals, in r²SCAN+rVV10, r²SCAN, rev-vdW-DF2 and PBE0-D3(BJ), of which the last three may prefer other structures. The top and the products were also tried as a triplet and with opposed spins, in r²SCAN+rVV10.", "cells": "The film is modelled by 5 periodic cells, with no surface, which were chosen from 12 for a low energy and a wide gap. Each was built from chosen groups, with no dangling bond, by Wooten, Winer and Weaire's bond switching on our own rough springs, at a chosen 2.2 g/cm³, so its chemistry is assumed, and a deposited film has more defects. The learned potential PET-MAD-S 1.6 then relaxed each, with or without a brief anneal, and kept whichever of 60 or more local disturbances lowered it, and r²SCAN+rVV10 relaxed it to zero stress. This record uses 3 of them, with their atoms relaxed again in VASP.", "atoms_in_a_cell": {"Si": 44, "O": 66}, "check_against_measurements": "These reactions missed our check against the literature, which is thin, and covers only H₂O and H₂ at Si–O, Ge–O, Si–Si and Si–N. With zero-point energies, r²SCAN+rVV10's lowest energies of reaction were 0.5 to 1.6 eV under four measured enthalpies, in silica, a sodium silicate and amorphous silicon, with one sign right. That mean error of 1.1 eV, or 530% of their size, misses both our first mark of 35% and the looser 0.3 eV that replaced it. Looking afterwards, we found each measured value between our lowest and typical ones, so these quickly made cells' most strained bonds are probably weaker than those that such measurements see. Only two of three measured orders were right, as H₂ came out harder to free from silicon than from its nitride. Two barriers met their mark of 25% on average, which says little: H₂'s release from silicon was 36% too high, and SiO₂'s typical barrier for H₂O matched a value that a model only extrapolates from the growth of cracks.", "known_errors": "In 14 such reactions of small molecules, all four functionals put the top too low against CCSD(T), by 0.16 to 0.23 eV on average (12 to 18%). So their agreement doesn't bound the error, and a rate may be 10³ to 10⁴ times too high at 25 °C, though tunnelling would raise the true one. Their energies of reaction were 0.03 to 0.05 eV off (4 to 8%). At 26 bonds in films, none of them a sulphide or selenide, our second DFT code agreed in r²SCAN+rVV10 to about 0.01 eV (1 to 2%). So did a 2×2×2 mesh, but for In₂O₃ and silicon's Si–Si, where it was 0.05 to 0.08 eV higher (3 to 13%). The search can miss the molecule's lowest pose near a bond, which leaves a barrier too low. The rest is by the learned potential. In a cell twice as wide, tops moved by 0.05 eV on average (3%) and products by 0.08 eV (13%), mostly down. The choice of random bonds leaves a typical value unsure by about 0.2 eV (11% of a top, and 27% of an energy of reaction), and a lowest value depends on these cells' few most strained bonds. In eight cases of silicon's compounds with no metal, a search with twice the effort moved no lowest or median top or energy of reaction by over 0.07 eV (7% of their mean size).", "definitions": "The molecule H–Y splits across one of the film's bonds M–X, to give M–Y and X–H. Here M is Si, X is Si, and Y is the molecule's N. Energies over the free gas include the strain of making room in a cell of fixed volume, which a surface would spare, and which can outweigh the bonds' own energies in a dense film or for a large molecule. The molecule reacts alone, inside the film. A second molecule, a surface, a charge or a radical can lower the barrier greatly. Other reactions, as where H goes to an atom that isn't bonded to M, weren't searched, and may be easier or end lower. These products too may lie lower once they have moved further apart. The top is the path's highest saddle, and the barrier counts from the lowest minimum found before it, which is usually the intact molecule near the bond or bound to M. Its way through the film to that minimum isn't included, and may be the slower step. The potential also proposed other forms of the molecule and of the products near the path's two ends, and the ways between those and the path weren't followed. The energy of reaction is that of the products' lowest form found. Where the film relaxed lower once the gas was taken away, energies count from that. Rates are for one bond, by harmonic transition-state theory, with no tunnelling or back reaction. Only the molecule, M, X and X's own H vibrate, none more softly than 60 cm⁻¹. A prefactor goes with the barrier as given, and so holds the zero-point term. The rate at 1 bar is the rate once there times the chance that a molecule is there, in equilibrium with an ideal gas, and free energies have each gas at 1 bar. The film needn't last at these temperatures.", "search": "The cells have 132 such bonds, counting each from both ends. The potential searched 24 at random, and 24 more whose tops or products were their cell's lowest in a quicker look at the rest. At the random ones it found a saddle at 14 and products that didn't last at 10. Those counts aren't DFT's.", "summary_eV": {"the lowest top over the free gas": {"r²SCAN+rVV10": 0.92, "r²SCAN": 1.19, "rev-vdW-DF2": 0.92, "PBE0-D3(BJ)": 1.05}, "the barrier at the bond with the lowest top": {"r²SCAN+rVV10": 1.19, "r²SCAN": 1.21, "rev-vdW-DF2": 1.12, "PBE0-D3(BJ)": 1.28}, "the lowest energy of reaction": {"r²SCAN+rVV10": -1.65, "r²SCAN": -1.42, "rev-vdW-DF2": -1.47, "PBE0-D3(BJ)": -1.57}, "a typical top over the free gas": {"r²SCAN+rVV10": 2.53, "r²SCAN": 2.8, "rev-vdW-DF2": 2.52, "PBE0-D3(BJ)": 2.63, "note": "It's over 3 bonds. The potential found a path of this reaction's own at only 14 of 24 random bonds."}, "a typical barrier": {"r²SCAN+rVV10": 3.06, "r²SCAN": 3.08, "rev-vdW-DF2": 2.98, "PBE0-D3(BJ)": 3.14, "note": "It's over 3 bonds. The potential found a path of this reaction's own at only 14 of 24 random bonds."}, "a typical energy of reaction": {"r²SCAN+rVV10": 0.42, "r²SCAN": 0.68, "rev-vdW-DF2": 0.52, "PBE0-D3(BJ)": 0.52, "note": "It's over 3 bonds. The potential found a path of this reaction's own at only 14 of 24 random bonds."}}, "methods_agree_on": {"the sign of the lowest energy of reaction": true, "the sign of a typical energy of reaction": true, "the order of the bonds' tops": true, "the order of their energies of reaction": false}, "bonds": [{"cell": 1, "atoms_M_and_X": [9, 32], "chosen_for": "being typical", "outcome": "The path has 2 saddles. The barrier counts from another minimum of the molecule's, which lies 1.49 eV under the path's start. The molecule rests on another atom than M, and the barrier includes its move from there, where it may split more easily. The products' lowest form is 0.52 eV under the path's own end.", "over_the_free_gas_and_the_bare_film_eV": {"before the top": {"r²SCAN+rVV10": -0.68, "r²SCAN": -0.42, "rev-vdW-DF2": -0.62, "PBE0-D3(BJ)": -0.66}, "top": {"r²SCAN+rVV10": 2.53, "r²SCAN": 2.82, "rev-vdW-DF2": 2.58, "PBE0-D3(BJ)": 2.54}, "products": {"r²SCAN+rVV10": 0.56, "r²SCAN": 0.82, "rev-vdW-DF2": 0.67, "PBE0-D3(BJ)": 0.63}}, "barrier_eV": {"r²SCAN+rVV10": 3.2, "r²SCAN": 3.24, "rev-vdW-DF2": 3.19, "PBE0-D3(BJ)": 3.2}, "r²SCAN+rVV10": {"zero-point_energies_to_add_eV": {"before the top": 0.15, "top": 0.12, "products": 0.03}, "top's_imaginary_wavenumber_with_the_rest_of_the_film_held_per_cm": 147, "each_step's_start,_saddle_and_end_over_the_path's_start,_at_the_search's_settings,_eV": [[0.0, 1.73, 1.35], [1.35, 1.57, 0.27]], "bare_film": {"M's_neighbours_Å": "O 1.65, O 1.66, Si 2.32, Si 2.34", "X's_neighbours_Å": "Si 2.29, Si 2.34, Si 2.35, Si 2.41", "angles_at_X_from_M_degrees": [96, 97, 104], "distances_Å": {"M–X": 2.34}, "Bader_charges": {"M": 1.58, "X": 0.24}, "gap_at_Γ_eV": {"r²SCAN+rVV10": 3.39, "PBE0-D3(BJ)": 5.01}}, "before the top": {"distances_Å": {"M–X": 2.34, "M–Y": 5.14, "Y–H": 1.02, "X–H": 4.55}, "Bader_charges": {"M": 1.46, "X": 0.21, "Y": -1.33, "H": 0.46}, "Y's_neighbours_Å": "H 1.02, H 1.02, H 1.02, Si 2.04", "other_bonds_changed": {"made": {"Si–N(Y)": 1}}, "gap_at_Γ_eV": {"r²SCAN+rVV10": 3.1, "PBE0-D3(BJ)": 4.71}}, "top": {"distances_Å": {"M–X": 3.25, "M–Y": 1.9, "Y–H": 1.02, "X–H": 2.29}, "Bader_charges": {"M": 2.37, "X": 0.16, "Y": -1.44, "H": 0.46}, "gap_at_Γ_eV": {"r²SCAN+rVV10": 2.03, "PBE0-D3(BJ)": 3.36}}, "products": {"distances_Å": {"M–X": 3.64, "M–Y": 1.75, "Y–H": 4.22, "X–H": 1.5}, "Bader_charges": {"M": 2.37, "X": 0.81, "Y": -1.63, "H": -0.6}, "Y's_neighbours_Å": "H 1.01, H 1.02, Si 1.75", "gap_at_Γ_eV": {"r²SCAN+rVV10": 3.5, "PBE0-D3(BJ)": 5.11}}, "atoms_about_M_at_the_top_Å": "Si(M) 0.00 0.00 0.00; O 1.60 -0.27 -0.09; O -0.81 -1.18 -0.79; N(Y) -1.00 0.55 1.52; Si -0.60 2.05 -0.87; H -0.58 1.40 1.91; H -1.95 0.81 1.22; H(H) -1.10 -0.13 2.28; Si 2.33 -1.59 -0.75; Si -0.32 -2.19 -2.00; O -1.34 2.91 0.35; Si(X) 0.35 -1.87 2.63; O -2.83 -1.60 1.43; Si 1.06 0.09 3.53; Si -1.93 -2.20 2.71; Si 1.78 -3.33 1.63; O -0.19 0.98 4.17; O -2.55 -1.43 4.04; O -3.51 1.01 3.64", "rates": {"25 °C": {"log10_prefactor_per_s": 13.0, "log10_rate_once_there_per_s": -41.1, "log10_rate_at_1_bar_per_s": -41.2, "its_range_over_the_methods": [-44.8, -41.1], "free_energy_of_reaction_eV": 1.05}, "400 °C": {"log10_prefactor_per_s": 12.7, "log10_rate_once_there_per_s": -11.3, "log10_rate_at_1_bar_per_s": -15.2, "its_range_over_the_methods": [-17.4, -15.2], "free_energy_of_reaction_eV": 1.69}, "900 °C": {"log10_prefactor_per_s": 12.6, "log10_rate_once_there_per_s": -1.2, "log10_rate_at_1_bar_per_s": -6.7, "its_range_over_the_methods": [-8.0, -6.7], "free_energy_of_reaction_eV": 2.49}}}}, {"cell": 2, "atoms_M_and_X": [15, 34], "chosen_for": "low products", "outcome": "The path has one saddle.", "over_the_free_gas_and_the_bare_film_eV": {"before the top": {"r²SCAN+rVV10": -0.69, "r²SCAN": -0.45, "rev-vdW-DF2": -0.67, "PBE0-D3(BJ)": -0.68}, "top": {"r²SCAN+rVV10": 2.84, "r²SCAN": 3.12, "rev-vdW-DF2": 2.7, "PBE0-D3(BJ)": 2.98}, "products": {"r²SCAN+rVV10": -1.65, "r²SCAN": -1.42, "rev-vdW-DF2": -1.47, "PBE0-D3(BJ)": -1.57}}, "barrier_eV": {"r²SCAN+rVV10": 3.53, "r²SCAN": 3.57, "rev-vdW-DF2": 3.37, "PBE0-D3(BJ)": 3.66}, "r²SCAN+rVV10": {"zero-point_energies_to_add_eV": {"before the top": 0.11, "top": -0.03, "products": 0.01}, "top's_imaginary_wavenumber_with_the_rest_of_the_film_held_per_cm": 1418, "bare_film": {"M's_neighbours_Å": "O 1.65, O 1.66, Si 2.33, Si 2.36", "X's_neighbours_Å": "O 1.64, O 1.64, Si 2.29, Si 2.36", "angles_at_X_from_M_degrees": [97, 115, 117], "distances_Å": {"M–X": 2.36}, "Bader_charges": {"M": 1.66, "X": 1.43}, "gap_at_Γ_eV": {"r²SCAN+rVV10": 3.02, "PBE0-D3(BJ)": 4.58}}, "before the top": {"distances_Å": {"M–X": 2.47, "M–Y": 2.1, "Y–H": 1.02, "X–H": 5.04}, "Bader_charges": {"M": 2.08, "X": 1.52, "Y": -1.27, "H": 0.43}, "Y's_neighbours_Å": "H 1.02, H 1.02, H 1.03, Si 2.10", "gap_at_Γ_eV": {"r²SCAN+rVV10": 2.56, "PBE0-D3(BJ)": 4.11}}, "top": {"distances_Å": {"M–X": 2.56, "M–Y": 1.78, "Y–H": 1.48, "X–H": 2.23}, "Bader_charges": {"M": 2.4, "X": 1.36, "Y": -1.44, "H": 0.02}, "other_bonds_changed": {"made": {"Si(M)–H(H)": 1}}, "gap_at_Γ_eV": {"r²SCAN+rVV10": 2.23, "PBE0-D3(BJ)": 3.69}}, "products": {"distances_Å": {"M–X": 3.63, "M–Y": 1.71, "Y–H": 4.16, "X–H": 1.48}, "Bader_charges": {"M": 2.4, "X": 2.04, "Y": -1.64, "H": -0.68}, "Y's_neighbours_Å": "H 1.02, H 1.02, Si 1.71", "gap_at_Γ_eV": {"r²SCAN+rVV10": 3.43, "PBE0-D3(BJ)": 5.08}}, "atoms_about_M_at_the_top_Å": "Si(M) 0.00 0.00 0.00; O -0.47 -0.58 -1.47; O -0.65 1.60 -0.16; H(H) 0.39 0.43 1.65; N(Y) 1.45 0.76 0.68; Si 1.14 -1.90 0.99; H 2.31 0.26 0.83; H 1.55 1.75 0.93; Si(X) -1.72 -0.26 1.87; Si -0.86 2.96 0.72; O -2.52 -1.61 1.40; Si -3.11 1.40 1.14; O 0.06 3.05 2.07; Si 1.33 -1.33 3.37; O -1.72 -0.26 3.51; O 3.46 1.09 2.29", "rates": {"25 °C": {"log10_prefactor_per_s": 14.8, "log10_rate_once_there_per_s": -44.9, "log10_rate_at_1_bar_per_s": -44.9, "its_range_over_the_methods": [-47.1, -42.2], "free_energy_of_reaction_eV": -1.19}, "400 °C": {"log10_prefactor_per_s": 13.5, "log10_rate_once_there_per_s": -13.0, "log10_rate_at_1_bar_per_s": -16.0, "its_range_over_the_methods": [-18.1, -15.0], "free_energy_of_reaction_eV": -0.6}, "900 °C": {"log10_prefactor_per_s": 13.1, "log10_rate_once_there_per_s": -2.1, "log10_rate_at_1_bar_per_s": -6.9, "its_range_over_the_methods": [-8.0, -6.2], "free_energy_of_reaction_eV": 0.13}}}}, {"cell": 2, "atoms_M_and_X": [34, 36], "chosen_for": "being typical", "outcome": "The path has one saddle. The barrier counts from another minimum of the molecule's, which lies 0.24 eV under the path's start. The products' lowest form is 1.00 eV under the path's own end.", "over_the_free_gas_and_the_bare_film_eV": {"before the top": {"r²SCAN+rVV10": -0.65, "r²SCAN": -0.41, "rev-vdW-DF2": -0.58, "PBE0-D3(BJ)": -0.6}, "top": {"r²SCAN+rVV10": 2.64, "r²SCAN": 2.9, "rev-vdW-DF2": 2.57, "PBE0-D3(BJ)": 2.79}, "products": {"r²SCAN+rVV10": 0.6, "r²SCAN": 0.88, "rev-vdW-DF2": 0.61, "PBE0-D3(BJ)": 0.7}}, "barrier_eV": {"r²SCAN+rVV10": 3.29, "r²SCAN": 3.31, "rev-vdW-DF2": 3.14, "PBE0-D3(BJ)": 3.38}, "r²SCAN+rVV10": {"zero-point_energies_to_add_eV": {"before the top": 0.06, "top": -0.02, "products": 0.04}, "top's_imaginary_wavenumber_with_the_rest_of_the_film_held_per_cm": 494, "bare_film": {"M's_neighbours_Å": "O 1.64, O 1.64, Si 2.29, Si 2.36", "X's_neighbours_Å": "O 1.65, Si 2.29, Si 2.29, Si 2.31", "angles_at_X_from_M_degrees": [101, 104, 110], "distances_Å": {"M–X": 2.29}, "Bader_charges": {"M": 1.43, "X": 1.27}, "gap_at_Γ_eV": {"r²SCAN+rVV10": 3.02, "PBE0-D3(BJ)": 4.58}}, "before the top": {"distances_Å": {"M–X": 2.29, "M–Y": 5.32, "Y–H": 1.02, "X–H": 5.46}, "Bader_charges": {"M": 1.53, "X": 1.2, "Y": -1.2, "H": 0.4}, "Y's_neighbours_Å": "H 1.02, H 1.02, H 1.02", "gap_at_Γ_eV": {"r²SCAN+rVV10": 3.04, "PBE0-D3(BJ)": 4.6}}, "top": {"distances_Å": {"M–X": 2.59, "M–Y": 2.62, "Y–H": 1.81, "X–H": 1.68}, "Bader_charges": {"M": 1.99, "X": 0.95, "Y": -1.43, "H": -0.7}, "other_bonds_changed": {"made": {"Si(M)–H(H)": 1, "Si–N(Y)": 1}}, "gap_at_Γ_eV": {"r²SCAN+rVV10": 2.96, "PBE0-D3(BJ)": 4.54}}, "products": {"distances_Å": {"M–X": 3.46, "M–Y": 1.72, "Y–H": 4.2, "X–H": 1.5}, "Bader_charges": {"M": 2.2, "X": 1.86, "Y": -1.62, "H": -0.66}, "Y's_neighbours_Å": "H 1.02, H 1.02, Si 1.72", "gap_at_Γ_eV": {"r²SCAN+rVV10": 3.18, "PBE0-D3(BJ)": 4.81}}, "atoms_about_M_at_the_top_Å": "Si(M) 0.00 0.00 0.00; O -0.39 -1.47 0.48; H(H) -1.27 0.28 -1.01; O 0.21 0.80 1.43; Si 1.65 0.38 -1.67; Si(X) -1.46 1.95 -0.87; N(Y) -1.39 -1.35 -1.77; Si 1.09 0.12 2.67; Si -1.08 -2.69 -0.49; H -0.79 -1.46 -2.58; O -0.24 3.00 -0.70; H -2.34 -1.29 -2.11; O 0.00 -3.45 -1.51; Si -3.13 2.00 0.70; Si -2.34 1.50 -2.96; O -2.66 -3.14 -0.58; O -3.59 0.54 -2.57", "rates": {"25 °C": {"log10_prefactor_per_s": 12.8, "log10_rate_once_there_per_s": -42.8, "log10_rate_at_1_bar_per_s": -42.8, "its_range_over_the_methods": [-44.4, -40.3], "free_energy_of_reaction_eV": 1.1}, "400 °C": {"log10_prefactor_per_s": 11.6, "log10_rate_once_there_per_s": -13.0, "log10_rate_at_1_bar_per_s": -15.0, "its_range_over_the_methods": [-16.9, -14.4], "free_energy_of_reaction_eV": 1.74}, "900 °C": {"log10_prefactor_per_s": 11.2, "log10_rate_once_there_per_s": -2.9, "log10_rate_at_1_bar_per_s": -6.4, "its_range_over_the_methods": [-7.5, -6.1], "free_energy_of_reaction_eV": 2.55}}}}, {"cell": 3, "atoms_M_and_X": [1, 18], "chosen_for": "a low top", "outcome": "The path has one saddle. The products' lowest form is 0.49 eV under the path's own end.", "over_the_free_gas_and_the_bare_film_eV": {"before the top": {"r²SCAN+rVV10": -0.27, "r²SCAN": -0.02, "rev-vdW-DF2": -0.2, "PBE0-D3(BJ)": -0.23}, "top": {"r²SCAN+rVV10": 0.92, "r²SCAN": 1.19, "rev-vdW-DF2": 0.92, "PBE0-D3(BJ)": 1.05}, "products": {"r²SCAN+rVV10": -1.26, "r²SCAN": -1.02, "rev-vdW-DF2": -1.06, "PBE0-D3(BJ)": -1.14}}, "barrier_eV": {"r²SCAN+rVV10": 1.19, "r²SCAN": 1.21, "rev-vdW-DF2": 1.12, "PBE0-D3(BJ)": 1.28}, "r²SCAN+rVV10": {"zero-point_energies_to_add_eV": {"before the top": 0.14, "top": 0.0, "products": 0.03}, "top's_imaginary_wavenumber_with_the_rest_of_the_film_held_per_cm": 444, "bare_film": {"M's_neighbours_Å": "O 1.64, O 1.65, Si 2.36, Si 2.42", "X's_neighbours_Å": "O 1.64, O 1.64, Si 2.35, Si 2.42", "angles_at_X_from_M_degrees": [102, 111, 117], "distances_Å": {"M–X": 2.42}, "Bader_charges": {"M": 1.64, "X": 1.68}, "gap_at_Γ_eV": {"r²SCAN+rVV10": 3.04, "PBE0-D3(BJ)": 4.65}}, "before the top": {"distances_Å": {"M–X": 2.44, "M–Y": 2.06, "Y–H": 1.02, "X–H": 3.06}, "Bader_charges": {"M": 2.14, "X": 1.61, "Y": -1.31, "H": 0.44}, "Y's_neighbours_Å": "H 1.02, H 1.02, H 1.02, Si 2.06", "gap_at_Γ_eV": {"r²SCAN+rVV10": 2.43, "PBE0-D3(BJ)": 4.0}}, "top": {"distances_Å": {"M–X": 3.57, "M–Y": 1.81, "Y–H": 1.15, "X–H": 1.96}, "Bader_charges": {"M": 2.1, "X": 1.53, "Y": -1.53, "H": 0.33}, "gap_at_Γ_eV": {"r²SCAN+rVV10": 1.85, "PBE0-D3(BJ)": 3.34}}, "products": {"distances_Å": {"M–X": 4.26, "M–Y": 1.69, "Y–H": 4.81, "X–H": 1.49}, "Bader_charges": {"M": 2.52, "X": 2.36, "Y": -1.69, "H": -0.65}, "Y's_neighbours_Å": "H 1.01, H 1.01, Si 1.69", "gap_at_Γ_eV": {"r²SCAN+rVV10": 3.26, "PBE0-D3(BJ)": 4.9}}, "atoms_about_M_at_the_top_Å": "Si(M) 0.00 0.00 0.00; O 0.22 -0.58 -1.49; O -0.89 -1.01 0.92; N(Y) 1.67 -0.30 0.63; H(H) 2.11 0.64 0.11; Si -1.23 1.96 -0.47; H 2.03 -1.22 0.36; H 1.87 -0.11 1.62; Si(X) 2.49 2.55 0.15; O 2.91 0.74 2.96; O 1.75 4.05 0.21; Si 3.32 2.29 2.42; O 3.84 2.83 -0.78; Si 4.61 1.90 -1.86", "rates": {"25 °C": {"log10_prefactor_per_s": 14.8, "log10_rate_once_there_per_s": -5.3, "log10_rate_at_1_bar_per_s": -10.6, "its_range_over_the_methods": [-15.3, -10.6], "free_energy_of_reaction_eV": -0.78}, "400 °C": {"log10_prefactor_per_s": 13.6, "log10_rate_once_there_per_s": 4.7, "log10_rate_at_1_bar_per_s": -2.2, "its_range_over_the_methods": [-4.3, -2.2], "free_energy_of_reaction_eV": -0.17}, "900 °C": {"log10_prefactor_per_s": 13.2, "log10_rate_once_there_per_s": 8.1, "log10_rate_at_1_bar_per_s": 0.9, "its_range_over_the_methods": [-0.3, 0.9], "free_energy_of_reaction_eV": 0.59}}}}, {"cell": 3, "atoms_M_and_X": [3, 34], "chosen_for": "being typical", "outcome": "The path has 2 saddles. The barrier counts from another minimum of the molecule's, which lies 0.02 eV under the path's start. The molecule rests on another atom than M, and the barrier includes its move from there, where it may split more easily. The products' lowest form is 0.08 eV under the path's own end.", "over_the_free_gas_and_the_bare_film_eV": {"before the top": {"r²SCAN+rVV10": -0.27, "r²SCAN": -0.01, "rev-vdW-DF2": -0.2, "PBE0-D3(BJ)": -0.26}, "top": {"r²SCAN+rVV10": 2.41, "r²SCAN": 2.69, "rev-vdW-DF2": 2.4, "PBE0-D3(BJ)": 2.58}, "products": {"r²SCAN+rVV10": 0.09, "r²SCAN": 0.35, "rev-vdW-DF2": 0.26, "PBE0-D3(BJ)": 0.24}}, "barrier_eV": {"r²SCAN+rVV10": 2.69, "r²SCAN": 2.7, "rev-vdW-DF2": 2.6, "PBE0-D3(BJ)": 2.84}, "r²SCAN+rVV10": {"zero-point_energies_to_add_eV": {"before the top": 0.15, "top": -0.04, "products": 0.03}, "top's_imaginary_wavenumber_with_the_rest_of_the_film_held_per_cm": 794, "each_step's_start,_saddle_and_end_over_the_path's_start,_at_the_search's_settings,_eV": [[0.0, 2.68, 2.21], [2.21, 2.34, 0.46]], "bare_film": {"M's_neighbours_Å": "O 1.61, O 1.62, O 1.63, Si 2.33", "X's_neighbours_Å": "O 1.67, Si 2.30, Si 2.33, Si 2.34", "angles_at_X_from_M_degrees": [104, 108, 114], "distances_Å": {"M–X": 2.33}, "Bader_charges": {"M": 2.25, "X": 1.04}, "gap_at_Γ_eV": {"r²SCAN+rVV10": 3.04, "PBE0-D3(BJ)": 4.65}}, "before the top": {"distances_Å": {"M–X": 2.33, "M–Y": 3.77, "Y–H": 1.02, "X–H": 4.24}, "Bader_charges": {"M": 2.28, "X": 1.02, "Y": -1.33, "H": 0.47}, "Y's_neighbours_Å": "H 1.02, H 1.02, H 1.02, Si 2.12", "other_bonds_changed": {"made": {"Si–N(Y)": 1}}, "gap_at_Γ_eV": {"r²SCAN+rVV10": 3.04, "PBE0-D3(BJ)": 4.64}}, "top": {"distances_Å": {"M–X": 2.34, "M–Y": 1.91, "Y–H": 1.71, "X–H": 1.64}, "Bader_charges": {"M": 2.97, "X": 0.94, "Y": -1.43, "H": -0.64}, "other_bonds_changed": {"made": {"Si–H(H)": 1}}, "gap_at_Γ_eV": {"r²SCAN+rVV10": 3.1, "PBE0-D3(BJ)": 4.7}}, "products": {"distances_Å": {"M–X": 4.08, "M–Y": 1.71, "Y–H": 4.54, "X–H": 1.51}, "Bader_charges": {"M": 3.23, "X": 1.61, "Y": -1.64, "H": -0.64}, "Y's_neighbours_Å": "H 1.02, H 1.02, Si 1.71", "gap_at_Γ_eV": {"r²SCAN+rVV10": 3.06, "PBE0-D3(BJ)": 4.67}}, "atoms_about_M_at_the_top_Å": "Si(M) 0.00 0.00 0.00; O -0.90 -0.14 1.37; O -0.88 0.66 -1.23; O -0.19 -1.62 -0.48; N(Y) 0.62 1.75 0.48; Si(X) 2.31 0.14 -0.35; H 0.39 2.52 -0.15; H 0.49 2.08 1.43; H(H) 2.23 1.31 0.80; Si -1.92 0.96 1.96; Si -1.64 -0.09 -2.41; Si 2.48 1.99 -1.71; O 3.50 -0.94 -0.74; Si 3.31 0.75 2.00; O 2.24 1.43 3.02; O 2.50 3.40 -0.86; Si 3.40 -2.57 -0.69; O 3.63 -0.80 2.36", "rates": {"25 °C": {"log10_prefactor_per_s": 15.7, "log10_rate_once_there_per_s": -29.7, "log10_rate_at_1_bar_per_s": -35.2, "its_range_over_the_methods": [-39.9, -35.0], "free_energy_of_reaction_eV": 0.58}, "400 °C": {"log10_prefactor_per_s": 14.1, "log10_rate_once_there_per_s": -6.0, "log10_rate_at_1_bar_per_s": -13.0, "its_range_over_the_methods": [-15.1, -12.9], "free_energy_of_reaction_eV": 1.2}, "900 °C": {"log10_prefactor_per_s": 13.7, "log10_rate_once_there_per_s": 2.1, "log10_rate_at_1_bar_per_s": -5.2, "its_range_over_the_methods": [-6.4, -5.2], "free_energy_of_reaction_eV": 1.97}}}}, {"cell": 3, "atoms_M_and_X": [18, 1], "chosen_for": "a low top", "outcome": "The path has one saddle. The molecule rests on another atom than M, and the barrier includes its move from there, where it may split more easily.", "over_the_free_gas_and_the_bare_film_eV": {"before the top": {"r²SCAN+rVV10": -0.27, "r²SCAN": -0.02, "rev-vdW-DF2": -0.2, "PBE0-D3(BJ)": -0.23}, "top": {"r²SCAN+rVV10": 1.78, "r²SCAN": 2.06, "rev-vdW-DF2": 1.72, "PBE0-D3(BJ)": 1.87}, "products": {"r²SCAN+rVV10": -0.38, "r²SCAN": -0.12, "rev-vdW-DF2": -0.2, "PBE0-D3(BJ)": -0.24}}, "barrier_eV": {"r²SCAN+rVV10": 2.05, "r²SCAN": 2.08, "rev-vdW-DF2": 1.92, "PBE0-D3(BJ)": 2.1}, "r²SCAN+rVV10": {"zero-point_energies_to_add_eV": {"before the top": 0.14, "top": 0.05, "products": 0.05}, "top's_imaginary_wavenumber_with_the_rest_of_the_film_held_per_cm": 203, "bare_film": {"M's_neighbours_Å": "O 1.64, O 1.64, Si 2.35, Si 2.42", "X's_neighbours_Å": "O 1.64, O 1.65, Si 2.36, Si 2.42", "angles_at_X_from_M_degrees": [101, 105, 125], "distances_Å": {"M–X": 2.42}, "Bader_charges": {"M": 1.68, "X": 1.64}, "gap_at_Γ_eV": {"r²SCAN+rVV10": 3.04, "PBE0-D3(BJ)": 4.65}}, "before the top": {"distances_Å": {"M–X": 2.44, "M–Y": 3.04, "Y–H": 1.02, "X–H": 2.61}, "Bader_charges": {"M": 1.65, "X": 2.15, "Y": -1.3, "H": 0.46}, "Y's_neighbours_Å": "H 1.02, H 1.02, H 1.02, Si 2.05", "other_bonds_changed": {"made": {"Si(X)–N(Y)": 1}}, "gap_at_Γ_eV": {"r²SCAN+rVV10": 2.43, "PBE0-D3(BJ)": 4.0}}, "top": {"distances_Å": {"M–X": 3.35, "M–Y": 1.89, "Y–H": 1.08, "X–H": 2.1}, "Bader_charges": {"M": 2.05, "X": 1.47, "Y": -1.5, "H": 0.42}, "gap_at_Γ_eV": {"r²SCAN+rVV10": 1.64, "PBE0-D3(BJ)": 3.14}}, "products": {"distances_Å": {"M–X": 3.66, "M–Y": 1.71, "Y–H": 2.46, "X–H": 1.48}, "Bader_charges": {"M": 2.39, "X": 2.19, "Y": -1.65, "H": -0.67}, "Y's_neighbours_Å": "H 1.01, H 1.01, Si 1.71", "gap_at_Γ_eV": {"r²SCAN+rVV10": 3.27, "PBE0-D3(BJ)": 4.91}}, "atoms_about_M_at_the_top_Å": "Si(M) 0.00 0.00 0.00; O -1.24 1.02 -0.27; O 1.09 0.37 -1.16; N(Y) 0.13 -1.86 -0.29; Si 0.66 -0.17 2.23; H(H) -0.60 -2.23 0.41; H 1.09 -2.18 -0.20; H -0.22 -2.21 -1.19; O 0.25 -1.69 2.70; Si(X) -2.65 -2.05 0.02; O 2.68 -1.79 -1.56; O -2.17 -2.59 -1.54; Si -4.10 -0.41 -0.79; O -3.64 -3.31 0.56; Si -3.92 -3.71 2.10", "rates": {"25 °C": {"log10_prefactor_per_s": 14.0, "log10_rate_once_there_per_s": -20.6, "log10_rate_at_1_bar_per_s": -25.9, "its_range_over_the_methods": [-30.7, -25.0], "free_energy_of_reaction_eV": 0.14}, "400 °C": {"log10_prefactor_per_s": 13.2, "log10_rate_once_there_per_s": -2.1, "log10_rate_at_1_bar_per_s": -8.9, "its_range_over_the_methods": [-11.1, -8.5], "free_energy_of_reaction_eV": 0.78}, "900 °C": {"log10_prefactor_per_s": 13.0, "log10_rate_once_there_per_s": 4.2, "log10_rate_at_1_bar_per_s": -3.0, "its_range_over_the_methods": [-4.2, -2.8], "free_energy_of_reaction_eV": 1.57}}}}], "run_times": ["r²SCAN+rVV10 relaxation of the film alone, in VASP, 3 runs (110 atoms): 192 to 316 s each on 16 vCPUs (AMD EPYC, Intel Xeon).", "a search for the reaction's paths with the learned potential PET-MAD and D3(BJ), 3 runs (114 atoms): 6,331 to 7,975 s each on 8 vCPUs (AMD EPYC).", "r²SCAN+rVV10 search for the saddle and its two sides, in VASP, with the learned potential PET-MAD choosing the steps, 6 runs (114 atoms): 2,186 to 4,545 s each on 16 vCPUs (AMD EPYC, Intel Xeon).", "r²SCAN+rVV10 relaxation of the products, in VASP, with the learned potential PET-MAD choosing the steps, 6 runs (114 atoms): 265 to 561 s each on 16 vCPUs (AMD EPYC, Intel Xeon).", "single points in r²SCAN+rVV10, then rev-vdW-DF2, then r²SCAN, then PBE0-D3(BJ), in VASP, 22 runs (4 to 114 atoms): 165 to 2,238 s each on 16 vCPUs (AMD EPYC, Intel Xeon).", "r²SCAN+rVV10 vibrations of the reacting atoms, by finite differences, in VASP, 24 runs (110 to 114 atoms): 516 to 4,199 s each on 16 vCPUs (AMD EPYC, Intel Xeon).", "r²SCAN+rVV10 single points with no spin, opposed spins and as a triplet, in VASP, 12 runs (114 atoms): 484 to 1,243 s each on 16 vCPUs (AMD EPYC, Intel Xeon).", "r²SCAN+rVV10 relaxation of the film once the gas is taken out, in VASP, with the learned potential PET-MAD choosing the steps, 6 runs (110 atoms): 239 to 451 s each on 16 vCPUs (AMD EPYC).", "r²SCAN+rVV10 relaxation and vibrations of the free gas, in VASP (4 atoms): 650 s on 16 vCPUs (Intel Xeon)."]}